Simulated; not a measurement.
{"formula": "La2SnBi4", "space_group": "I4/mmm", "property": "plasma frequency and Fermi velocity", "method": {"name": "r²SCAN+rVV10", "program": "The DFT code and BoltzTraP2 26.3.1", "known_error": "In our tests on 28 metals, its plasma frequencies missed the measured ones by 13% in the median and were mostly too high, most of all in the magnets Fe and FeSn, at 1.7 and 2.6 times the measured."}, "notes": ["BoltzTraP2 interpolated the bands from 244 irreducible k-points. The sums over the Fermi surface are at 300 K, without spin–orbit coupling. The plasma frequency is Drude's, unscreened. All electrons are taken to have one mean free path λ, which isn't calculated. Correlations that make electrons heavier are left out."], "structure": {"cell": {"a": 6.984, "c": 9.428}, "sites": [["La", "4c", 0, 0.5, 0], ["Sn", "2a", 0, 0, 0], ["Bi", "8f", 0.25, 0.25, 0.25]], "relaxed_in": "r²SCAN+rVV10", "starting_structure": "a calculated one from the Alexandria database"}, "values": {"plasma_frequency_eV": 5.39, "rms_fermi_velocity_1e5_m_per_s": 7.86, "resistivity_times_mean_free_path_1e-16_ohm_m2": 14.6, "lowest_plasma_frequency_eV": 3.94, "highest_plasma_frequency_eV": 5.98, "resistivity_times_mean_free_path_along_best_axis_1e-16_ohm_m2": 12.0, "resistivity_times_mean_free_path_along_worst_axis_1e-16_ohm_m2": 26.1}, "ground_state": {"method": "r²SCAN+rVV10", "program": "dft", "energy_above_hull_meV_per_atom": 108, "magnetic_order": "none"}, "notes_on_the_results": {"notes": ["The plasma frequency is 5.98 eV in the ab plane and 3.94 along c, with a root mean square of 5.39. On their own k-mesh, these sums have 0.59 states per eV and atom at the Fermi level.", "The resistivity times λ is 12.0 × 10⁻¹⁶ Ω m² in the ab plane and 26.1 along c, with a harmonic mean of 14.6."]}, "run_times": {"this_property": ["r²SCAN+rVV10 single point with band energies (7 atoms, 192 k-points, bands at 40 k-points): 12 s on 4 vCPUs (AMD EPYC).", "r²SCAN+rVV10 single point with band energies, 4 runs (7 atoms, 192 k-points): from 9 s (bands at 102 k-points) to 21 s (bands at 320 k-points) on 16 vCPUs (AMD EPYC), summing to 61 s.", "BoltzTraP2, band interpolation and Boltzmann transport, 3 runs (7 atoms, 6 bands): from 11 s (40 irreducible k-points) to 17 s (244 irreducible k-points) on 4 vCPUs (AMD EPYC), summing to 45 s.", "Together these used 20 vCPU-minutes."]}}